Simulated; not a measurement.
{"formula": "CdAlSbSe", "space_group": "R3m", "property": "infrared spectrum", "method": {"name": "r²SCAN+rVV10, from the harmonic vibrations at Γ and the Born charges, with the response to a field in r²SCAN", "program": "dft", "known_error": "In our tests of r²SCAN on 200 measured infrared and Raman lines of 41 crystals, half of the frequencies were within 1.6% and nine in ten within 7%, soft ones worst, but no intensity was compared with a measurement."}, "notes": ["By symmetry, the optical modes are 3A1 + 3E, seen in both Raman and infrared spectra.", "The lines are at their harmonic, transverse frequencies. Stability away from Γ wasn't calculated. Intensities are areas, averaged over directions and for a mole of the formula as it's written. A relative one has the largest as 100. Brackets give the direction of the field that is absorbed. Only the main shares of the kinetic energy are given. A line with no motion named may still stretch bonds.", "The values leave out spin–orbit coupling.", "The remaining notes are on the crystal's structure and ground state.", "Without spin–orbit coupling, a narrow gap in r²SCAN+rVV10 of a compound of Sb, Te, Hg or Tl can be too wide as well as too narrow.", "With spin–orbit coupling a gap in r²SCAN+rVV10 is usually too narrow, so it needn't be nearer the real one than the gap without."], "structure": {"cell": {"a": 4.331, "c": 21.154}, "sites": [["Cd", "3a", 0, 0, 0], ["Al", "3a", 0, 0, 0.4951], ["Sb", "3a", 0, 0, 0.8693], ["Se", "3a", 0, 0, 0.3805]], "relaxed_in": "r²SCAN+rVV10", "starting_structure": "a calculated one, made by putting other elements into a structure from the Materials Project or the Crystallography Open Database and relaxing it with the learned potential PET-OMat"}, "values": {"infrared_active_lines": 6, "strongest_line_cm-1": 324, "its_intensity_km_per_mol": 377, "total_intensity_km_per_mol": 909, "highest_polar_longitudinal_frequency_cm-1": 366, "lines": [{"frequency_cm-1": 43, "symmetry": "E (⊥ c)", "relative_intensity": 0, "raman_active": true, "kinetic_energy": "Sb 46%, Cd 33%"}, {"frequency_cm-1": 149, "symmetry": "A1 (∥ c)", "relative_intensity": 22, "raman_active": true, "kinetic_energy": "Cd 49%, Se 46%"}, {"frequency_cm-1": 156, "symmetry": "E (⊥ c)", "relative_intensity": 46, "raman_active": true, "kinetic_energy": "Se 65%, Cd 34%"}, {"frequency_cm-1": 174, "symmetry": "A1 (∥ c)", "relative_intensity": 2, "raman_active": true, "kinetic_energy": "Sb 63%, Se 18%, Cd 18%"}, {"frequency_cm-1": 324, "symmetry": "E (⊥ c)", "relative_intensity": 100, "raman_active": true, "kinetic_energy": "Al 83%, Sb 17%"}, {"frequency_cm-1": 344, "symmetry": "A1 (∥ c)", "relative_intensity": 71, "raman_active": true, "kinetic_energy": "Al 86%", "motion": "stretches Al–Se"}]}, "ground_state": {"method": "r²SCAN+rVV10", "program": "dft", "energy_above_hull_meV_per_atom": 0, "magnetic_order": "none"}, "notes_on_the_results": {"notes": ["The Born charges, as means over directions and each element's atoms, are 2.16 for Cd, 2.09 for Al, −1.78 for Sb and −2.48 for Se."]}, "run_times": {"this_property": ["r²SCAN+rVV10 finite-difference Γ-point phonons with their ground state (4 atoms, 196 k-points): 50 s on 16 vCPUs (AMD EPYC).", "r²SCAN DFPT permittivity and Born charges with their ground state (4 atoms, 196 k-points, 3,872-point k-mesh for the field's response in a reduced basis): 4.2 min on 16 vCPUs (AMD EPYC).", "Together these used 81 vCPU-minutes."]}}